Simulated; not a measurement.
{"formula": "InSbS4", "space_group": "P2/m", "property": "dielectric response", "method": {"name": "r²SCAN perturbation theory for the field, and r²SCAN+rVV10 finite displacements for the vibrations, at 0 K", "program": "dft", "known_error": "In our tests against measurements, in r²SCAN, electronic permittivities of main-group and closed-shell compounds were typically 4% too high (65 crystals), and static ones under 20 were 4% off (85, mostly measured at room temperature)."}, "notes": ["In our tests on crystals that have gaps under 1.5 eV and no Pb or Bi, the electronic permittivity was up to 40% off.", "The indices and the reflectance, at normal incidence, hold well below the gap and above the vibrations, and the polarisability is by Clausius and Mossotti's relation. A single permittivity is a mean over directions, and the single index and the reflectance follow from the mean electronic permittivity. The principal indices are listed lowest first, and the birefringence is their spread.", "Tensors have x along a and y in the plane of a and b, and a Born tensor is that of the atom at its site's listed position, with a row for each direction of the field. An element's sites are numbered in the structure's order.", "The listed frequencies are harmonic, at Γ and transverse, with each degenerate set given once. Stability away from Γ wasn't calculated.", "The values leave out spin–orbit coupling.", "The remaining notes are on the crystal's structure and ground state.", "Without spin–orbit coupling, a narrow gap in r²SCAN+rVV10 of a compound of Sb, Te, Hg or Tl can be too wide as well as too narrow."], "caution": "Some of these results are doubtful; see the notes after them.", "structure": {"cell": {"a": 6.381, "b": 3.666, "c": 5.909, "beta": 89.8}, "sites": [["In", "1a", 0, 0, 0], ["Sb", "1e", 0.5, 0.5, 0], ["S", "2m", 0.3423, 0, 0.251], ["S", "2n", 0.1817, 0.5, 0.7544]], "relaxed_in": "r²SCAN+rVV10", "starting_structure": "a calculated one from the Alexandria database"}, "values": {"static_permittivity": 14.4, "electronic_permittivity": 7.62, "ionic_permittivity": 6.82, "refractive_index": 2.76, "principal_refractive_indices": [2.546, 2.837, 2.887], "birefringence": 0.341, "reflectance_below_the_gap": 0.219, "electronic_polarisability_Å3_per_formula_unit": 22.7, "static_permittivity_tensor": [[16.4, 0, -0.24], [0, 19.9, 0], [-0.24, 0, 7.08]], "electronic_permittivity_tensor": [[8.03, 0, -0.15], [0, 8.33, 0], [-0.15, 0, 6.49]], "born_charges_e": [{"site": "In", "mean": 3.31, "tensor": [[4.47, 0, -0.41], [0, 3.82, 0], [-0.36, 0, 1.65]]}, {"site": "Sb", "mean": 4.24, "tensor": [[4.64, 0, 0.2], [0, 6.04, 0], [0.45, 0, 2.05]]}, {"site": "S1", "mean": -1.83, "tensor": [[-2.15, 0, -0.09], [0, -2.68, 0], [-0.01, 0, -0.65]]}, {"site": "S2", "mean": -1.95, "tensor": [[-2.4, 0, 0.19], [0, -2.25, 0], [-0.03, 0, -1.19]]}], "infrared_active_frequencies_cm-1": [73, 94, 163, 193, 213, 242, 279, 312, 342], "permittivity_that_each_adds": [0.0, 0.09, 0.5, 3.76, 2.23, 0.01, 0.02, 0.08, 0.14], "other_optical_frequencies_cm-1": [180, 200, 210, 268, 299, 313], "highest_polar_longitudinal_frequency_cm-1": 353}, "ground_state": {"method": "r²SCAN+rVV10", "program": "dft", "energy_above_hull_meV_per_atom": 66, "magnetic_order": "none"}, "notes_on_the_results": {"notes": ["Light that passes straight through the layers has indices of 2.833 and 2.887, which differ by 0.053. The least direct gap is only 0.95 eV in r²SCAN+rVV10, whose gaps are usually too narrow, so the electronic permittivity and the figures that grow with it may be too large. In our tests r²SCAN's ε∞ was 7% above measurement in GaAs, but 29% in Cu₂O, whose band edge has d states.", "For a field straight across the layers the static permittivity is 7.08. Of the 6.82 that the ions add to the mean permittivity, 3.76 comes from the vibration at 193 cm⁻¹ (kinetic energy 65% S, 22% Sb and 13% In) and 2.23 from that at 213 cm⁻¹ (67% S and 27% Sb). The lowest vibration that adds 0.1 or more is at 163 cm⁻¹ (56% In, 25% S and 19% Sb), and adds 0.50. The polar vibrations' mean frequency, weighted by what each adds and taken over inverse squares, is 198 cm⁻¹. That leaves out those under 163 cm⁻¹, which together add only 0.09.", "The lowest optical vibration's kinetic energy is 50% In, 36% Sb and 13% S, and the highest one's 64% S and 30% Sb.", "The structure's symmetry forbids piezoelectricity."]}, "run_times": {"this_property": ["r²SCAN+rVV10 finite-difference Γ-point phonons with their ground state (6 atoms, 168 k-points): 94 s on 4 vCPUs (Intel Xeon Platinum 8488C).", "r²SCAN DFPT permittivity and Born charges with their ground state (6 atoms, 168 k-points, further k-points of its own for the field's response): 3.1 min on 4 vCPUs (Intel Xeon).", "Together these used 19 vCPU-minutes."]}}